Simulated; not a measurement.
{"material": "amorphous SiO₂/largely crystalline HfO₂ with an oxide layer of Pa, at 3.6×10¹⁴ cations/cm²", "family": "thinner and thicker dipole layers between amorphous silica and largely crystalline hafnia", "design": {"dopant": "Pa", "codopant": null, "share": 50, "cations": 4}, "added_cations_1e14_per_cm2": {"Pa": 3.63}, "method": "Learned potentials made this structure. NEP89 quenched the two films, and PET-MAD relaxed them, and then, with every mass set to 25 u, melted the middle of the stack at 5000 K, held it at 3200 K for 4.5 ps, cooled it to 1400 K in 9 ps and then to 100 K, and relaxed it. r²SCAN at 500 eV (PAW, Γ point, dipole correction) then relaxed it for up to 12 steps, towards 0.12 eV/Å. Atoms tagged 0 stayed where the potentials put them, and those tagged 2 moved as one body. The undoped stacks' and crystalline oxides' values were calculated beforehand in the DFT code, with the same PAW files. A threshold shift is the vacuum step of a blank, which is the same stack with a layer of HfO₂, less this stack's. The blank's layer has as many cations as this one. What HSE06 adds to the blank is taken from a blank with eight. No cell was tested for whether bonds still join the silica to the hafnia.", "check_against_measurements": "At this dose the method failed its check. With La, Al and Y, mean shifts from the blank were 0.165 V off, where predicting no shift gives 0.166, though the three came out in the measured order. From the stack with no layer, which wasn't the check's zero, they were 0.05 V off. The measured values were interpolated or scaled from other doses, and the other elements and quantities are unchecked at this one. No measured shift was compared for Pa.", "limits": "There is no silicon channel, gate metal or fixed charge, and the layer was put at the interface by hand. The potentials have no explicit long-range electrostatics. PET-MAD's energies favour large dipoles more than r²SCAN's do, so it probably exaggerates differences between layers. The slab's free faces can set its gap. The melt's height is fixed by an assumed volume for each oxide, which the added thickness mostly repeats.", "note": "This is one small glass. Its step scatters from glass to glass by 0.6 to 1.2 V, depending on the layer, so only the mean of many is a prediction. A state's shares are as the DFT code divides it among the atoms, and another division would give other shares.", "zero_of_the_shifts": "The blank only adds HfO₂ to HfO₂, which should shift nothing, yet its vacuum step lies 0.21 ± 0.05 V from that of the stack with no layer, for an unknown cause. So the zero of these shifts is unsure by about that much, and those from the blank were mostly more negative than the measured ones.", "threshold_shift_of_all_cells_V": {"mean": -0.233, "standard_error": 0.067, "cells": 126, "mean_from_the_stack_with_no_layer": -0.027}, "r2SCAN": {"vacuum_step_hafnia_less_silica_eV": -1.054, "slab_gap_eV": 2.901, "highest_filled_state_shares": {"Si": 0.0, "O": 0.95, "Hf": 0.05, "Pa": 0.0}, "lowest_empty_state_shares": {"Si": 0.0, "O": 0.12, "Hf": 0.0, "Pa": 0.87}, "threshold_shift_V": -0.905, "largest_force_left_eV_per_angstrom": 0.087, "dopants": {"Pa": {"effective_coordination_number": 5.29, "oxygen_bond_angstrom": 2.142, "share_of_its_oxygens_on_Si": 0.5, "share_of_its_oxygens_on_Hf": 0.55}}, "Si_O_Si_bridges": 42, "oxygens_on_one_Si": 12, "O_O_bonds": 0}, "structure_from_the_learned_potentials": {"cell_angstrom": [10.5, 10.5, 28.0], "elements": "Si Si Si O Si O Si O O O O Si Si Si Si O O Si O Si Si O O Si O Si O O Si O O Si O Si O Si Si O Si Si Si O O O O O O O O Si O O O O Si O O O O O O O O O O O O O O O O O O Hf Hf O O O O O O O O O Hf O O O O O O O O Hf O O O Hf O Hf O O Hf O Hf Hf Hf O O O Hf O O Hf Hf O O Hf O O Hf Hf O O O Hf Hf O O Hf Hf O Hf O O O O Hf Hf O O Hf O O O O O O O O Pa Pa Pa O Pa O O O", "tags": "10111100011101110101110110100110100001000111000001010100100100000101011121111211211122212221211122121122112222222211222211212111121121211212122111111111111111", "positions_angstrom": [[4.925, 6.881, 13.22], [4.583, 10.281, 5.974], [4.337, 6.351, 10.261], [10.122, 0.406, 11.911], [0.636, 9.087, 15.419], [8.35, 3.704, 9.917], [7.96, 3.932, 8.36], [3.571, 0.845, 5.216], [2.392, 4.998, 7.478], [7.409, 0.258, 16.772], [5.685, 6.859, 9.508], [8.806, 7.883, 11.23], [2.43, 1.911, 5.733], [3.24, 1.012, 11.243], [4.689, 3.255, 10.235], [2.918, 0.691, 9.676], [4.439, 0.126, 7.577], [0.362, 6.095, 15.839], [9.932, 1.533, 7.233], [7.648, 3.112, 11.257], [8.822, 0.309, 11.036], [4.267, 6.885, 11.76], [4.771, 2.489, 8.755], [0.659, 0.755, 13.1], [4.275, 4.769, 10.037], [3.667, 1.329, 8.379], [2.988, 6.833, 9.568], [2.744, 3.464, 5.305], [8.448, 7.494, 6.531], [0.535, 7.51, 15.021], [0.293, 2.113, 13.856], [3.612, 7.319, 6.261], [1.71, 5.149, 15.909], [7.721, 10.218, 5.793], [0.664, 5.128, 5.613], [2.115, 6.365, 8.31], [6.062, 6.389, 8.0], [6.069, 3.232, 11.045], [2.249, 4.91, 5.854], [8.604, 1.15, 8.086], [9.87, 1.815, 5.629], [3.58, 2.597, 11.212], [10.232, 8.291, 10.451], [8.506, 6.764, 10.02], [9.361, 3.34, 5.291], [0.924, 1.578, 5.164], [7.606, 2.42, 7.901], [9.434, 7.773, 7.809], [8.337, 8.736, 5.491], [9.895, 7.219, 9.23], [4.711, 6.505, 7.14], [4.613, 0.213, 11.603], [7.852, 10.403, 7.405], [3.797, 6.711, 14.414], [9.651, 4.77, 6.035], [9.295, 4.494, 7.608], [0.622, 6.235, 8.931], [6.132, 10.405, 5.448], [3.072, 6.178, 5.205], [8.297, 3.875, 12.472], [4.128, 8.732, 5.675], [7.008, 7.414, 7.225], [8.808, 6.131, 5.701], [6.715, 4.896, 7.989], [2.352, 7.602, 7.271], [8.013, 9.377, 11.248], [8.712, 0.802, 5.049], [0.562, 9.961, 14.089], [2.51, 1.845, 7.36], [9.121, 0.693, 9.521], [8.703, 7.185, 12.64], [7.744, 1.446, 11.534], [8.685, 1.574, 22.877], [2.74, 6.958, 19.004], [3.686, 10.459, 18.816], [2.007, 1.038, 18.705], [4.575, 1.74, 19.28], [8.654, 3.324, 20.923], [9.962, 8.527, 19.31], [10.046, 4.958, 14.982], [1.0, 8.56, 22.951], [4.622, 8.4, 19.221], [5.557, 5.292, 16.752], [4.288, 10.476, 16.908], [4.809, 5.062, 21.407], [8.688, 8.566, 22.887], [8.652, 10.313, 20.931], [6.023, 5.749, 13.335], [5.929, 3.315, 21.111], [3.439, 1.566, 22.889], [8.658, 6.824, 20.921], [2.166, 1.862, 15.806], [0.684, 6.818, 21.121], [2.403, 3.272, 18.902], [4.714, 5.367, 19.289], [3.575, 6.95, 17.184], [3.44, 8.557, 22.877], [7.398, 6.815, 22.503], [6.188, 1.611, 14.335], [10.065, 5.07, 21.408], [3.597, 3.746, 17.458], [8.111, 7.083, 15.432], [7.393, 3.32, 22.503], [3.406, 6.795, 20.929], [3.758, 5.102, 15.81], [0.425, 10.122, 18.561], [10.065, 8.565, 21.42], [3.399, 10.319, 20.932], [3.4, 3.306, 20.923], [3.438, 5.053, 22.883], [10.065, 1.567, 21.415], [0.998, 1.568, 22.945], [0.995, 5.068, 22.941], [7.396, 10.317, 22.511], [0.627, 3.063, 15.627], [7.758, 9.912, 14.136], [0.677, 3.317, 21.125], [2.15, 10.313, 22.52], [6.249, 8.563, 22.935], [0.678, 10.315, 21.137], [9.393, 3.101, 18.548], [4.1, 1.808, 15.408], [6.244, 5.066, 22.932], [10.215, 6.519, 17.245], [8.685, 5.074, 22.874], [5.768, 6.918, 18.107], [5.679, 3.842, 18.197], [5.514, 2.443, 16.689], [9.407, 2.389, 16.451], [2.148, 6.809, 22.514], [8.924, 6.7, 18.799], [1.964, 5.194, 19.212], [4.808, 1.567, 21.413], [9.758, 4.932, 19.35], [6.246, 1.572, 22.936], [9.96, 1.34, 19.273], [7.209, 5.571, 18.631], [4.816, 8.561, 21.41], [7.39, 2.194, 15.997], [5.924, 10.316, 21.126], [7.502, 8.058, 18.169], [2.149, 3.313, 22.512], [5.93, 6.812, 21.112], [3.931, 3.61, 14.598], [10.138, 9.605, 16.64], [7.483, 2.939, 18.026], [4.159, 0.038, 14.301], [0.766, 3.305, 17.746], [5.77, 8.091, 16.33], [2.047, 8.913, 18.862], [3.972, 8.797, 15.581], [7.858, 8.956, 16.148], [6.141, 10.46, 13.032], [2.097, 0.741, 12.33], [8.077, 5.465, 13.926], [2.04, 9.31, 16.153], [7.455, 4.013, 15.177], [5.459, 8.387, 13.552]]}, "structure_after_r2SCAN": {"cell_angstrom": [10.5, 10.5, 28.0], "elements": "Si Si Si O Si O Si O O O O Si Si Si Si O O Si O Si Si O O Si O Si O O Si O O Si O Si O Si Si O Si Si Si O O O O O O O O Si O O O O Si O O O O O O O O O O O O O O O O O O Hf Hf O O O O O O O O O Hf O O O O O O O O Hf O O O Hf O Hf O O Hf O Hf Hf Hf O O O Hf O O Hf Hf O O Hf O O Hf Hf O O O Hf Hf O O Hf Hf O Hf O O O O Hf Hf O O Hf O O O O O O O O Pa Pa Pa O Pa O O O", "tags": "10111100011101110101110110100110100001000111000001010100100100000101011121111211211122212221211122121122112222222211222211212111121121211212122111111111111111", "positions_angstrom": [[5.202, 6.957, 13.181], [4.583, 10.281, 5.974], [4.368, 6.335, 10.269], [10.334, 0.719, 11.913], [1.07, 9.246, 15.403], [8.377, 3.755, 9.909], [7.96, 3.932, 8.36], [3.571, 0.845, 5.216], [2.392, 4.998, 7.478], [8.074, 0.35, 16.722], [5.697, 6.886, 9.506], [9.134, 8.022, 11.322], [2.43, 1.911, 5.733], [3.401, 1.028, 11.28], [4.735, 3.262, 10.227], [3.012, 0.68, 9.727], [4.439, 0.126, 7.577], [0.768, 6.223, 15.896], [9.932, 1.533, 7.233], [7.707, 3.196, 11.272], [9.02, 0.459, 11.08], [4.366, 6.735, 11.82], [4.771, 2.489, 8.755], [0.877, 0.878, 13.15], [4.342, 4.766, 9.966], [3.667, 1.329, 8.379], [3.001, 6.805, 9.589], [2.744, 3.464, 5.305], [8.448, 7.494, 6.531], [0.903, 7.656, 15.099], [0.695, 2.25, 13.949], [3.612, 7.319, 6.261], [2.141, 5.317, 16.037], [7.721, 10.218, 5.793], [0.664, 5.128, 5.613], [2.115, 6.365, 8.31], [6.062, 6.389, 8.0], [6.118, 3.245, 11.052], [2.249, 4.91, 5.854], [8.604, 1.15, 8.086], [9.87, 1.815, 5.629], [3.617, 2.64, 11.219], [10.442, 8.425, 10.366], [8.641, 6.921, 10.166], [9.361, 3.34, 5.291], [0.924, 1.578, 5.164], [7.606, 2.42, 7.901], [9.434, 7.773, 7.809], [8.337, 8.736, 5.491], [9.96, 7.305, 9.235], [4.711, 6.505, 7.14], [4.849, 0.374, 11.631], [7.852, 10.403, 7.405], [4.286, 6.703, 14.529], [9.651, 4.77, 6.035], [9.295, 4.494, 7.608], [0.623, 6.248, 8.928], [6.132, 10.405, 5.448], [3.072, 6.178, 5.205], [8.394, 3.976, 12.456], [4.128, 8.732, 5.675], [7.008, 7.414, 7.225], [8.808, 6.131, 5.701], [6.715, 4.896, 7.989], [2.352, 7.602, 7.271], [8.325, 9.499, 11.429], [8.712, 0.802, 5.049], [0.556, 10.097, 14.137], [2.51, 1.845, 7.36], [9.159, 0.717, 9.52], [9.272, 7.295, 12.716], [7.884, 1.542, 11.568], [9.185, 1.691, 23.017], [3.31, 7.054, 19.122], [4.218, 10.568, 18.944], [2.527, 1.151, 18.863], [5.107, 1.836, 19.414], [9.155, 3.442, 21.062], [10.495, 8.626, 19.445], [10.499, 5.09, 15.0], [1.501, 8.677, 23.09], [5.159, 8.512, 19.345], [6.032, 5.396, 16.884], [4.698, 10.56, 17.008], [5.31, 5.18, 21.547], [9.189, 8.684, 23.026], [9.152, 10.431, 21.07], [6.525, 6.079, 13.222], [6.43, 3.433, 21.25], [3.94, 1.684, 23.029], [9.158, 6.942, 21.061], [2.612, 1.999, 15.918], [1.185, 6.936, 21.261], [2.869, 3.377, 19.05], [5.193, 5.549, 19.393], [4.103, 7.119, 17.247], [3.941, 8.675, 23.017], [7.899, 6.933, 22.643], [6.71, 1.707, 14.431], [10.565, 5.188, 21.548], [4.087, 3.822, 17.615], [8.506, 7.108, 15.451], [7.894, 3.437, 22.643], [3.906, 6.913, 21.069], [4.205, 5.193, 15.975], [0.943, 10.238, 18.726], [10.565, 8.683, 21.56], [3.9, 10.436, 21.072], [3.901, 3.424, 21.063], [3.939, 5.171, 23.023], [10.566, 1.685, 21.555], [1.499, 1.686, 23.085], [1.496, 5.185, 23.081], [7.897, 10.435, 22.651], [1.088, 3.207, 15.726], [7.804, 9.725, 14.225], [1.178, 3.435, 21.264], [2.65, 10.431, 22.66], [6.75, 8.681, 23.074], [1.179, 10.432, 21.277], [9.896, 3.224, 18.665], [4.556, 1.897, 15.604], [6.744, 5.184, 23.072], [10.576, 6.624, 17.289], [9.186, 5.192, 23.014], [6.301, 7.042, 18.195], [6.175, 3.949, 18.342], [6.022, 2.534, 16.84], [9.889, 2.568, 16.558], [2.649, 6.927, 22.654], [9.427, 6.814, 18.944], [2.475, 5.332, 19.309], [5.309, 1.685, 21.553], [10.265, 5.053, 19.478], [6.747, 1.69, 23.076], [10.466, 1.473, 19.402], [7.694, 5.704, 18.787], [5.317, 8.679, 21.55], [7.865, 2.331, 16.09], [6.425, 10.434, 21.266], [8.049, 8.16, 18.2], [2.649, 3.431, 22.652], [6.431, 6.929, 21.252], [4.436, 3.708, 14.778], [10.795, 9.715, 16.78], [7.986, 3.094, 18.126], [4.657, 0.219, 14.427], [1.266, 3.433, 17.866], [6.316, 8.284, 16.414], [2.592, 9.025, 18.854], [4.514, 8.838, 15.65], [8.459, 9.001, 16.176], [6.386, 10.616, 13.086], [2.319, 0.669, 12.418], [8.5, 5.563, 13.92], [2.602, 9.499, 15.694], [7.934, 4.131, 15.21], [5.487, 8.544, 13.404]]}, "run_times": ["melt and quench of 2 cells with the learned potential PET-MAD, 64 runs (158 atoms): 2,570 to 5,644 s each on 4 vCPUs (AMD EPYC, Intel Xeon).", "r²SCAN relaxation, 128 runs (158 atoms): 248 to 4,506 s each on 16 vCPUs (AMD EPYC, Intel Xeon).", "HSE06 single point, 4 runs (158 atoms): 393 to 903 s each on 16 vCPUs (AMD EPYC, Intel Xeon)."]}